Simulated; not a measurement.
{"formula": "Li2Mn2Cl7", "space_group": "C2/m", "property": "relaxed structure and formation energy", "method": {"name": "r²SCAN+U+rVV10 (U = 1.7 eV on Mn)", "program": "dft", "known_error": "On oxides and halides with a U in our tests, it missed measured formation enthalpies by 0.03 eV per atom and volumes by 2% on average. Its competing phases and elements may have used any of our builds. Put on one zero, their energies agreed within 0.13 meV per atom in nine of ten, but about one magnetic run in fifty ended in another state."}, "notes": ["A learned potential took the relaxation's first steps, and DFT finished it. No distortion of lower symmetry was looked for, except any that an order of spins or orbitals brings, so the crystal may be unstable against one.", "The hull is built from a list of measured and predicted phases of these elements, in the same method. Most of those were relaxed by a learned potential and then loosely by DFT, which in a few left the potential's cell as it was.", "The energies of the metals with a U, and of O₂, F₂ and Cl₂, each have a shift that is fitted to measured formation enthalpies.", "A label such as Cl1 counts that element's sites, in the structure's order.", "The formation energy is relative to bcc Li, Mn's fitted energy and Cl₂'s fitted energy.", "Our list of phases has no other structure of this formula, so none was compared.", "Its gap is called direct or indirect in the zone of the magnetic cell, which is 4 times as large as the crystal's primitive cell and folds its bands.", "In our tests on five chlorides and bromides, the gap in r²SCAN with a U was up to 1.5 eV too narrow.", "r²SCAN+U+rVV10 can choose the wrong magnetic order, or give one to a crystal that really has none."], "structure": {"cell": {"a": 7.473, "b": 11.383, "c": 6.312, "beta": 92.88}, "sites": [["Li", "4g", 0, 0.2791, 0], ["Mn", "4i", 0.2873, 0, 0.3692], ["Cl", "2c", 0, 0, 0.5], ["Cl", "4i", 0.4081, 0, 0.7397], ["Cl", "8j", 0.2443, 0.1876, 0.2281]], "relaxed_in": "r²SCAN+U+rVV10 (U = 1.7 eV on Mn)", "before_relaxation": {"source": "a calculated one from the Alexandria database", "space_group": "C2/m", "cell": {"a": 7.401, "b": 11.994, "c": 6.684, "beta": 90.15}, "sites": [["Li", "4g", 0, 0.2567, 0], ["Mn", "4i", 0.293, 0, 0.3698], ["Cl", "2c", 0, 0, 0.5], ["Cl", "4i", 0.3953, 0, 0.7132], ["Cl", "8j", 0.2461, 0.1693, 0.1999]]}}, "values": {"formation_energy_eV_per_atom": -1.569, "energy_above_hull_meV_per_atom": 90, "band_gap_eV": 0.61, "gap_is_direct": true, "least_direct_gap_eV": 0.61, "density_g_per_cm3": 2.3, "volume_Å3_per_atom": 24.38, "magnetic_order": "antiferromagnetic", "kind_of_order_is_decided_in_this_method": true, "net_moment_μB_per_formula_unit": 0.0, "dimensions_of_bonding": 3, "is_polar": false, "nearest_neighbours_Å": {"Mn–Cl": 2.33, "Li–Cl": 2.48}, "neighbours": {"Li": "6 Cl (2 at 2.48, 2 at 2.50 and 2 at 3.06 Å)", "Mn": "5 Cl at 2.33 to 2.46 Å [MnCl₅ trigonal bipyramid]", "Cl1": "2 Mn at 2.34 Å (180° apart)", "Cl2": "2 Mn at 2.41 and 2.46 Å (92° apart) and 2 Li at 3.06 Å", "Cl3": "1 Mn at 2.33 Å and 2 Li at 2.48 and 2.50 Å"}, "shortest_distances_of_other_pairs_Å": {"Mn–Mn": 3.51, "Li–Li": 3.79, "Li–Mn": 3.83}, "lowest_mixture_of_other_formulas": [{"formula": "LiMnCl4", "space_group": "P-1", "share_of_atoms": 0.545, "formation_energy_eV_per_atom": -1.534, "structure_is_from": "Alexandria"}, {"formula": "MnCl2", "space_group": "R-3m", "share_of_atoms": 0.273, "formation_energy_eV_per_atom": -1.635, "structure_is_from": "the Materials Project"}, {"formula": "LiCl", "space_group": "Fm-3m", "share_of_atoms": 0.182, "formation_energy_eV_per_atom": -2.07, "structure_is_from": "the Materials Project"}], "energy_above_that_mixture_meV_per_atom": 90}, "notes_on_the_results": {"notes": ["Through its 6 Cl, Li shares edges with 3 Li and 2 Mn, and corners with 4 Mn. Through its 5 Cl, Mn shares edges with 2 Li and 1 Mn, and corners with 4 Li and 1 Mn (Mn–Cl–Mn 180°).", "Occupations of the d shells' natural orbitals, out of 1 for each spin, with U = 1.7 eV on Mn: Mn, majority 1.00 × 3, 0.99, 0.81 and minority 0.16, 0.08 × 2, 0.05, 0.04."]}, "run_times": {"relaxation_and_ground_state": ["The learned potential PET-OMat, first guess at the structure, which DFT may not use (11 atoms): 6 s on 4 vCPUs (AMD EPYC).", "r²SCAN+U+rVV10 single point, 3 runs (11 atoms, spin-polarised): from 12 s to 32 s (both of those: 48 k-points, light settings) on 4 vCPUs (Intel Xeon), summing to 58 s.", "r²SCAN+U+rVV10 single point, 17 runs (spin-polarised): from 4 s (22 atoms, 24 k-points, light settings) to 44 s (44 atoms, 48 k-points) on 16 vCPUs, summing to 3.3 min.", "r²SCAN+U+rVV10 relaxation (11 atoms, 64 k-points, spin-polarised, 9 steps): 9 s on 16 vCPUs (AMD EPYC).", "r²SCAN+U+rVV10 single point with band energies, 2 runs (44 atoms, 48 k-points, spin-polarised): 36 s (bands at 12 k-points) and 41 s (bands at 43 k-points) on 16 vCPUs.", "Together these used 79 vCPU-minutes."]}}